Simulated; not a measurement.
{"formula": "K2OsO2(OH)4", "space_group": "I4/mmm", "property": "spin–orbit splittings at the band edges", "method": {"name": "r²SCAN with spin–orbit coupling", "program": "dft", "known_error": "In our tests on 11 semiconductors with no atom heavier than tellurium, r²SCAN's split-off energies were typically 5% under the measured ones (in Carrier and Wei, arXiv:cond-mat/0403409), while its gaps are usually too narrow, and its spin splittings have had only one test against measurement (Sakano et al., arXiv:1205.3005)."}, "notes": ["The bands, and so the gap, were made self-consistent with spin–orbit coupling, with no atom moved.", "The crystal has an inversion, which with time reversal keeps every level twofold, so no band's spins are split.", "Coordinates of k are in the reciprocal axes of the conventional cell."], "caution": "The crystal's structure or ground state is in some doubt; see the notes after the results.", "structure": {"cell": {"a": 6.366, "c": 6.841}, "sites": [["K", "4d", 0, 0.5, 0.25], ["Os", "2a", 0, 0, 0], ["O", "4e", 0, 0, 0.2594], ["O", "8h", 0.2198, 0.2198, 0], ["H", "8h", 0.3261, 0.3261, 0]], "relaxed_in": "r²SCAN", "starting_structure": "a calculated one from the Materials Project"}, "values": {"r²SCAN_gap_without_the_coupling_eV": 0.47, "r²SCAN_gap_with_the_coupling_eV": 0.52, "valence_top_at": "near k = (0.5, 0.5, 0.33)", "conduction_bottom_at": "Γ", "valence_spin_splitting_meV": 0, "valence_spin_splitting_coefficient_α_eV_Å": 0, "conduction_spin_splitting_meV": 0, "conduction_spin_splitting_coefficient_α_eV_Å": 0}, "ground_state": {"method": "r²SCAN", "program": "dft", "energy_above_hull_meV_per_atom": 250, "magnetic_order": "none"}, "notes_on_the_results": {"notes": ["Without the coupling, neither edge is a threefold level that lies clear of the other bands, so no split-off energy is given.", "The remaining notes are on the crystal's structure and ground state.", "In r²SCAN, a gap as narrow as this crystal's is often half the real one, or less."]}, "run_times": {"this_property": ["r²SCAN+SOC single point with band energies (13 atoms, 5×5×5 k-mesh, with a search for the band edges over many further k-points): 6 s on 16 vCPUs (AMD EPYC)."]}}